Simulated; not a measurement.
{"formula": "V2MnFeIr2Al2", "space_group": "P-4m2", "property": "relaxed structure and formation energy", "method": {"name": "r²SCAN", "program": "dft", "known_error": "On magnetic metals in our tests, it missed measured formation enthalpies by 0.08 eV per atom and volumes by 2% on average. Its competing phases and elements may have used any of our builds. Put on one zero, their energies agreed within 0.13 meV per atom in nine of ten, but about one magnetic run in fifty ended in another state."}, "notes": ["A learned potential took the relaxation's first steps, and DFT finished it. No distortion of lower symmetry was looked for, except any that an order of spins or orbitals brings, so the crystal may be unstable against one.", "The values with spin–orbit coupling rest on a further run, with no atom moved and the spins started along c. All the others leave it out.", "The hull is built from a list of measured and predicted phases of these elements, in the same method. Most of those were relaxed by a learned potential and then loosely by DFT, which in a few left the potential's cell as it was.", "In our tests the cohesive energies of 22 transition metals missed by 0.4 eV per atom on average, and a compound carries its elements' errors in proportion.", "The states at the Fermi level are averaged over about 0.1 eV.", "A label such as Ir1 counts that element's sites, in the structure's order.", "Our list of phases has no other structure of this formula, so none was compared.", "r²SCAN puts the magnetic metals Cr, Fe and Co too low in energy beside many of their compounds, so one that has been made can seem unstable, most of all where that element is among its competing phases. In our tests, the formation energies of CoSb, Co₂P, Zr₂Co, HfCo₂, FeGe, FeSi and Cr₃Si lay about 0.1 to 0.2 eV per atom above measured ones, but those of Pt's alloys with Cr or Fe (CrPt₃, FePt, FePt₃ and Fe₃Pt) lay about as far below.", "r²SCAN can give a metal moments that are too large, or that the real one lacks, and can choose the wrong order."], "values": {"formation_energy_eV_per_atom": -0.576, "energy_above_hull_meV_per_atom": 49, "cohesive_energy_eV_per_atom": 5.41, "band_gap_eV": 0.0, "states_at_fermi_level_per_eV_per_atom": 0.23, "unenhanced_sommerfeld_coefficient_mJ_per_K2_per_mol_of_atoms": 0.55, "density_g_per_cm3": 10.53, "volume_Å3_per_atom": 12.83, "magnetic_order": "antiferromagnetic", "kind_of_order_is_decided_in_this_method": true, "net_moment_μB_per_formula_unit": 0.0, "formation_energy_with_spin_orbit_eV_per_atom": -0.573, "band_gap_with_spin_orbit_eV": 0.0, "states_at_fermi_level_with_spin_orbit_per_eV_per_atom": 0.23, "dimensions_of_bonding": 3, "is_polar": false, "nearest_neighbours_Å": {"Fe–Al": 2.55, "Ir–Al": 2.55, "V–Ir": 2.55, "V–Mn": 2.55}, "neighbours": {"V": "2 Mn at 2.55 Å, 4 Ir (2 at 2.55 and 2 at 2.56 Å), 2 Fe at 2.56 Å and 6 Al (1 at 2.94, 4 at 2.95 and 1 at 2.96 Å)", "Mn": "4 V at 2.55 Å, 4 Al at 2.55 Å and 6 Ir at 2.95 Å", "Fe": "4 Al at 2.55 Å, 4 V at 2.56 Å and 6 Ir at 2.95 Å", "Ir1": "4 V at 2.55 Å, 4 Al at 2.55 Å, 2 Fe at 2.95 Å and 4 Mn at 2.95 Å", "Ir2": "4 Al at 2.55 Å, 4 V at 2.56 Å, 2 Mn at 2.95 Å and 4 Fe at 2.95 Å", "Al": "2 Fe at 2.55 Å, 4 Ir at 2.55 Å, 2 Mn at 2.55 Å and 6 V (1 at 2.94, 4 at 2.95 and 1 at 2.96 Å)"}, "lowest_mixture_of_other_formulas": [{"formula": "IrAl", "space_group": "Pm-3m", "share_of_atoms": 0.381, "formation_energy_eV_per_atom": -1.037, "structure_is_from": "the Materials Project"}, {"formula": "Mn2VAl", "space_group": "Fm-3m", "share_of_atoms": 0.238, "formation_energy_eV_per_atom": -0.359, "structure_is_from": "the Materials Project"}, {"formula": "V3Ir", "space_group": "Pm-3n", "share_of_atoms": 0.23, "formation_energy_eV_per_atom": -0.563, "structure_is_from": "the Materials Project"}, {"formula": "VFe7", "space_group": "I4/mmm", "share_of_atoms": 0.143, "formation_energy_eV_per_atom": -0.08, "structure_is_from": "our own calculations"}, {"formula": "Mn3Ir", "space_group": "Pm-3m", "share_of_atoms": 0.008, "formation_energy_eV_per_atom": -0.363, "structure_is_by_analogy": true}], "energy_above_that_mixture_meV_per_atom": 49}, "structure": {"cell": {"a": 4.173, "c": 5.895}, "sites": [["V", "2g", 0, 0.5, 0.2484], ["Mn", "1a", 0, 0, 0], ["Fe", "1c", 0.5, 0.5, 0.5], ["Ir", "1b", 0.5, 0.5, 0], ["Ir", "1d", 0, 0, 0.5], ["Al", "2g", 0, 0.5, 0.7499]], "relaxed_in": "r²SCAN", "before_relaxation": {"source": "a calculated one from the Open Quantum Materials Database", "space_group": "P-4m2", "cell": {"a": 4.167, "c": 5.924}, "sites": [["V", "2g", 0, 0.5, 0.2467], ["Mn", "1a", 0, 0, 0], ["Fe", "1c", 0.5, 0.5, 0.5], ["Ir", "1b", 0.5, 0.5, 0], ["Ir", "1d", 0, 0, 0.5], ["Al", "2g", 0, 0.5, 0.7478]]}}, "notes_on_the_results": {"notes": ["The formation energy is relative to bcc V, antiferromagnetic δ-Mn (lower in r²SCAN than its usual form), ferromagnetic bcc Fe, fcc Ir and fcc Al.", "It has no gap, as the valence and conduction bands overlap, by at least 0.44 eV.", "With spin–orbit coupling it has no gap, as the valence and conduction bands overlap by at least 0.45 eV. Without it there is none, as they overlap by at least 0.44 eV. The two overlaps come from different k-points, so a change in them needn't all be the coupling's."]}, "run_times": {"relaxation_and_ground_state": ["The learned potential PET-OMat, first guess at the structure, which DFT may not use (8 atoms): 9 s on 4 vCPUs (AMD EPYC).", "r²SCAN single point, 3 runs (8 atoms, spin-polarised): from 76 s (392 k-points, light settings) to 2.2 min (96 k-points) on 4 vCPUs (AMD EPYC), summing to 4.8 min.", "r²SCAN relaxation, 3 runs (spin-polarised): from 14 s (8 atoms, 360 k-points, 6 steps) to 21 s (16 atoms, 200 k-points, 5 steps) on 16 vCPUs (AMD EPYC), summing to 53 s.", "r²SCAN single point, 7 runs (8 atoms): from 12 s (490 k-points, light settings) to 38 s (490 k-points, spin-polarised, light settings) on 4 vCPUs (AMD EPYC), summing to 2.9 min.", "r²SCAN single point, 13 runs (spin-polarised): from 12 s (16 atoms, 200 k-points, light settings) to 74 s (32 atoms, 128 k-points, light settings) on 16 vCPUs, summing to 7.8 min.", "r²SCAN single point with band energies, 3 runs (16 atoms, 432 k-points, spin-polarised): from 47 s (bands at 125 k-points) to 74 s (bands at 323 k-points) on 16 vCPUs (AMD EPYC), summing to 3.0 min.", "r²SCAN single point with density of states (16 atoms, 5×5×5 k-mesh, 10×10×10 k-mesh for the density of states, spin-polarised): 27 s on 16 vCPUs (AMD EPYC).", "r²SCAN+SOC single point with density of states (16 atoms, 5×5×5 k-mesh, 10×10×10 k-mesh for the density of states): 65 s on 16 vCPUs (AMD EPYC).", "r²SCAN+SOC single point with band energies (16 atoms, 5×5×5 k-mesh, bands at 12 k-points): 30 s on 16 vCPUs (AMD EPYC).", "Together these used 4.2 vCPU-hours."]}}